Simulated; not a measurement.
{"formula": "CsCdBr3", "space_group": "P6_3/mmc", "property": "point defect", "of": {"defect": "interstitial Cs"}, "method": {"name": "r²SCAN+rVV10 supercell at one k-point, searched from several starting structures in PBEsol, corrected for its size, and set against HSE06's band edges", "program": "VASP 6.6.1, with our DFT code for the band edges and the permittivity, and pydefect 0.10.1 for the correction"}, "notes": ["Charges from +1 to −1 were calculated, in a supercell of 50 atoms whose images lie 10.1 Å apart. There, at one mean-value k-point, away from Γ, VASP relaxed seven defect structures with PBEsol, and then, with r²SCAN+rVV10, the best at each charge that the defect held. A relaxation stops, often at its first step in the second functional, once it is predicted to gain under 4 meV more in the first or 8 meV in the second, and that gain is counted. One that runs out of steps may have up to 50 meV left. The size correction (after Kumagai and Oba) uses a static permittivity of 6.8 to 10.9 by axis.", "Only its likeliest places were calculated, so a lower one may have been missed. Only the nearest neighbours are listed, so longer bonds may be left out. HSE06 often makes so wide a gap too narrow, by a few tenths of an eV or, in the widest, by over 2 eV, so levels may lie further from one edge or both than is given, and one just inside the true gap may be missed. The edges' error also passes into the formation energies of charged states, and of those with a shallow or localised carrier.", "The remaining notes are on the crystal's structure and ground state.", "The gap of a halide in r²SCAN+rVV10 is typically 25 to 35% too narrow, by our tests."], "caution": "Some of these results are doubtful; see the notes after them.", "structure": {"cell": {"a": 7.637, "c": 6.656}, "sites": [["Cs", "2c", "1/3", "2/3", 0.25], ["Cd", "2a", 0, 0, 0], ["Br", "6h", 0.8321, 0.6642, 0.25]], "relaxed_in": "r²SCAN+rVV10", "starting_structure": "a measured one from the Crystallography Open Database"}, "values": {"host_band_gap_eV": 4.12, "stable_charges": [1, 0], "further_charges_may_be_stable": true, "transition_levels": [{"charges": "+1/0", "above_valence_band_eV": 2.92, "below_conduction_band_eV": 1.2, "kind": "electron localised at the defect"}], "formation_energy_with_fermi_level_at_valence_band_top_eV": {"+1": -0.3, "0": 2.62}, "formation_energy_with_fermi_level_in_mid_gap_eV": 1.76, "growth_for_these_energies": {"favours_the_defect": "most", "chemical_potentials_from_elements_at_0_K_eV": {"Cs": -2.44}, "in_equilibrium_with": ["elemental Cd", "solid CsBr from the Materials Project"]}, "opposite_growth": {"chemical_potentials_from_elements_at_0_K_eV": {"Cs": -3.26}, "in_equilibrium_with": ["Br₂ gas at 1000 K and 1 bar", "solid CdBr₂ from the Materials Project"], "adds_to_formation_energy_eV": 0.83}, "unpaired_electrons": {"+1": 0, "0": 1}, "capture_of_a_carrier": {"charge_before": 0, "captures": "hole", "zero_phonon_line_eV": 2.92, "relaxation_energy_eV": 1.2, "mean_phonon_energy_meV": 14, "huang_rhys_factor": 87.7, "classical_barrier_to_nonradiative_capture_eV": 0.62, "emission_peak_if_radiative_eV": 1.72, "emission_width_at_300_K_eV": 0.59}}, "ground_state": {"method": "r²SCAN+rVV10", "program": "our DFT code", "energy_above_hull_meV_per_atom": 0, "magnetic_order": "none"}, "notes_on_the_results": {"notes": ["Aligned by the mean electrostatic potential, HSE06's valence-band top lies 0.41 eV below r²SCAN+rVV10's, and its conduction-band bottom 0.19 eV above r²SCAN+rVV10's, whose gap is 3.51 eV with the supercell's settings. Unless it is said below, a deep level stays put while those edges move, so its depth changes by that edge's shift.", "At the level (+1/0) the electron is localised on a single Cd (one with 6 Br neighbours). Its energy is taken from the orbital that it fills, in the distorted cell with that orbital empty, since r²SCAN would spread it out, and moves with the conduction-band bottom from r²SCAN to HSE06.", "At a charge of +1, it has 4 Br at 3.21 to 3.32 Å and 2 Cs at 3.53 to 3.62 Å, and 2 Cs atoms have moved 0.8 to 0.9 Å away from it. At a charge of −1, it has 6 Br at 3.25 to 3.77 Å, 1 Cd at 3.46 Å and 2 Cs at 3.49 to 3.81 Å, and one Br atom has moved 1.6 Å away from it. At a charge of 0 the defect has the localised electron. 49% of its orbital is on one Cd, with 40% in all on four Br nearby. The Cd's 6 bonds to Br, of 2.66 to 3.11 Å, lengthen by between 0.06 and 0.58 Å.", "From its element at 0 K, whatever else that would form, it costs 2.44 eV less.", "At a charge of 0 the defect can capture a hole from the valence-band top, which frees 2.92 eV. The atoms then move, by 14.1 amu^½ Å in mass-weighted distance, and give 1.20 eV to phonons, so the emission peaks at 1.72 eV. Of that relaxation, 0.29 eV is the correction for the cell's size, mostly for the ions' polarisation beyond it. The motion and its forces are only those within the cell. By the forces that set off that motion, the phonons' mean energy is 14 meV, and so the Huang–Rhys factor is 88. That makes the band 0.30 eV wide at half its height in the cold, and 0.59 eV at 300 K. The two states' parabolas cross 0.62 eV up, which is the classical barrier to capture without light. Any error in HSE06's gap passes into these energies. Stiff modes rule the phonons' mean energy, so the Huang–Rhys factor is a lower bound. The hole is taken from its band's edge, though by this method it first traps itself in this crystal, by 0.40 eV, which would lower the zero-phonon line by as much. In our tests in GaN, this method's emission peaks were 0.15 to 0.9 eV too low.", "At a charge of −1 at least one starting structure didn't settle, or rearranged the whole cell, and is left out. At a charge of −1 the defect has more electrons than its kind usually holds. The extra electrons may be trapped on the host's atoms beside it, and no run shows whether they would be lower if trapped far away.", "A charge more negative than 0 would be unusual for this defect, and isn't counted. By this method an electron also traps itself in the perfect crystal, by 0.41 eV, so no more than the rest of its depth binds it to the defect. Whether a charge more negative than 0 is stable isn't known, since that turns on an energy that this method can't give.", "These numbers aren't settled, and are only for information. With the Fermi level at the valence-band top, the formation energy came out at 6.50 eV at a charge of −1. Counted from the valence-band top, the runs put the level (0/−1) at 3.87 eV.", "Br₂ is taken as no richer than at 1000 K and 1 bar, and all else is at 0 K. With the Fermi level less than 0.30 eV above the valence-band top its energy is below zero, so it would form until it had pushed the Fermi level back.", "The remaining notes are on the crystal's structure and ground state.", "The crystal's relaxation began in space group P6_3mc with 10 atoms in the primitive cell, and ended within 0.03 Å of the higher symmetry of space group P6_3/mmc."], "on_the_method": {"known_error": "This sort of defect wasn't checked systematically, but donors' levels deeper than 0.1 eV were 0.4 eV from measured ones on average, and anion vacancies' 0.6 eV; formation energies were 0.5 eV off for Schottky and Frenkel pairs, nearly all in halides, and a like calculation of neutral oxygen vacancies was 0.8 eV off."}}, "run_times": {"this_property": ["Our DFT code, r²SCAN single point, 2 runs (10 atoms): 8 s (36 k-points) and 14 s (150 k-points) on 4 vCPUs (AMD EPYC).", "Our DFT code, r²SCAN single point with band energies, 2 runs (10 atoms, 36 k-points): 10 s (bands at 8 k-points) and 17 s (bands at 40 k-points) on 4 vCPUs (AMD EPYC).", "Our DFT code, HSE06 single point with band energies (10 atoms, 3×3×3 k-mesh, bands at 1 k-point): 64 s on 16 vCPUs (Intel Xeon).", "Our DFT code, r²SCAN single point with band energies (10 atoms, 80 k-points, bands at 4 k-points): 14 s on 4 vCPUs (Intel Xeon 6975P-C).", "Our DFT code, r²SCAN DFPT Γ-point phonons, permittivity and Born charges with their ground state (10 atoms, 36 k-points, further k-points of its own for the field's response): 2.8 min on 4 vCPUs (Intel Xeon Platinum 8175M).", "pydefect, finite-size charge corrections, 12 runs: 2 to 6 s each on 4 vCPUs (AMD EPYC), summing to 36 s.", "Its runs, timed or not, include those on the perfect crystal, and any on an element, but not those behind its hull of competing phases."]}}